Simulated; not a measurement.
{"formula": "Ba5SnTe6", "space_group": "C2/m", "property": "point defect", "of": {"defect": "Te vacancy", "site": ["Te", "4i", 0.2618, 0, 0.7429]}, "method": {"name": "DD-RSH-CAM supercell at one k-point, with the atoms held where r²SCAN+rVV10 left them after a search in PBEsol, and corrected for its size", "program": "VASP 6.6.1, with our DFT code for the band gap and the permittivities, and pydefect 0.10.1 for the correction", "known_error": "Seven anion vacancies' levels were 0.2 eV from measured ones on average."}, "notes": ["The remaining notes are on the crystal's structure and ground state.", "The gap in r²SCAN+rVV10 is typically 20 to 30% too narrow, by our tests.", "With spin–orbit coupling a gap in r²SCAN+rVV10 is usually too narrow, so it needn't be nearer the real one than the gap without."], "caution": "Some of these results are doubtful; see the notes after them.", "structure": {"cell": {"a": 8.472, "b": 14.67, "c": 8.472, "beta": 109.51}, "sites": [["Ba", "2a", 0, 0, 0], ["Ba", "4g", 0, 0.3315, 0], ["Ba", "4h", 0, 0.1661, 0.5], ["Sn", "2d", 0, 0.5, 0.5], ["Te", "4i", 0.2618, 0, 0.7429], ["Te", "8j", 0.2403, 0.34, 0.7414]], "relaxed_in": "r²SCAN+rVV10", "starting_structure": "a calculated one from the Alexandria database"}, "values": {"host_band_gap_eV": 2.55, "stable_charges": [2, 1, 0], "further_charges_may_be_stable": true, "transition_levels": [{"charges": "+2/+1", "above_valence_band_eV": 1.8, "below_conduction_band_eV": 0.75}, {"charges": "+1/0", "above_valence_band_eV": 2.01, "below_conduction_band_eV": 0.54}]}, "ground_state": {"method": "r²SCAN+rVV10", "program": "our DFT code", "energy_above_hull_meV_per_atom": 37, "magnetic_order": "none"}, "notes_on_the_results": {"notes": ["Charges from +2 to 0 were calculated, in a supercell of 48 atoms whose images lie 12.9 Å apart. There, at one mean-value k-point, away from Γ, VASP relaxed eight defect structures with PBEsol, and then, with r²SCAN+rVV10, the best at each charge that the defect held. A relaxation stops, often at its first step in the second functional, once it is predicted to gain under 4 meV more in the first or 8 meV in the second, and that gain is counted. One that runs out of steps may have up to 50 meV left. The size correction (after Kumagai and Oba) uses a static permittivity of 24 to 33 by axis. Of two sites it is on the one that is lowest at a charge of +2, by 0.07 eV in PBEsol. Its other charges were started only there, and on another site its levels may differ.", "VASP then ran DD-RSH-CAM on three of the defect's structures and on the perfect cell, with the atoms held. Those are the states that were stable in r²SCAN or might become so, and the hybrid hasn't tested any other charge. The valence-band top is the perfect cell's highest level, moved by r²SCAN's step from its k-point to the true top, and the gap of 2.5 eV is DD-RSH-CAM's by our DFT code. These values leave out spin–orbit coupling, which narrows the ground state's gap by 0.13 eV. DD-RSH-CAM's share of exact exchange falls from 100% at short range to 15% at long range, which is the inverse of the crystal's electronic permittivity, and is half way between at 0.4 Å.", "As the Fermi level rises through the gap, the defect's charge goes from +2 to +1, then 0. (+2/+1) lies 1.80 eV above the valence-band top and 0.75 eV below the conduction-band bottom. (+1/0) lies 2.01 eV above the valence-band top and 0.54 eV below the conduction-band bottom. No negative state was found to be stable in the gap.", "Counting from the valence-band top, the study from r²SCAN+rVV10's energies, in HSE06's gap of 2.3 eV, has (+2/+1) at 1.50 eV; (+1/0) at 1.83 eV. That puts (+2/+1) 0.80 eV and (+1/0) 0.47 eV below HSE06's conduction-band bottom.", "At a charge of +2, its nearest Sn (at first 3.33 Å away) moves about 0.35 Å outwards, and its 5 nearest Ba (at first 3.46 to 3.59 Å away) move about 0.2 Å outwards. At a charge of +1, with one unpaired electron and 81% of the atoms' spin on one Sn, five Ba and one Te, its nearest Sn (at first 3.33 Å away) moves about 0.2 Å outwards, and its 5 nearest Ba (at first 3.46 to 3.59 Å away) move about 0.05 Å outwards. At a charge of 0, its nearest Sn (at first 3.33 Å away) moves about 0.55 Å inwards, and its 5 nearest Ba (at first 3.46 to 3.59 Å away) move by up to 0.2 Å outwards.", "No run was made at a negative charge, since the search stops where PBEsol shows no level of the defect's own for more electrons, so such a state isn't ruled out.", "The study in r²SCAN has these doubts, which the hybrid hasn't tested. With the Fermi level at the conduction-band bottom, Sn on Te's site and a distant vacancy of Sn together cost 3.1 eV less, so there this vacancy may turn into such a pair.", "The charge +1 is stable by only 0.10 eV, which is within this method's error, so it may not be stable at all."]}, "run_times": {"this_property": ["Our DFT code, r²SCAN DFPT permittivity and Born charges with their ground state (12 atoms, 32 k-points, further k-points of its own for the field's response): 38 s on 16 vCPUs (AMD EPYC).", "Our DFT code, RPA@r²SCAN dielectric matrix at one q-point with its ground state (12 atoms, 1 k-point, 2,070 empty bands, 150 eV screening cutoff): 39 s on 16 vCPUs (AMD EPYC).", "Our DFT code, DD-RSH-CAM single point (12 atoms, 3×3×3 k-mesh): 4.0 min on 16 vCPUs (Intel Xeon).", "Our DFT code, DD-RSH-CAM's screened stand-in single point with band energies, 2 runs (12 atoms, 3×3×3 k-mesh): 4.1 min (bands at 1 k-point) and 4.6 min (bands at 4 k-points) on 16 vCPUs (AMD EPYC).", "Our DFT code, r²SCAN single point, 2 runs (12 atoms): 12 s (3×3×3 k-mesh) and 26 s (84 k-points) on 4 vCPUs (AMD EPYC).", "Our DFT code, r²SCAN single point with band energies, 2 runs (12 atoms, 3×3×3 k-mesh): 12 s (bands at 37 k-points) and 16 s (bands at 52 k-points) on 16 vCPUs (AMD EPYC).", "Our DFT code, r²SCAN single point with band energies (12 atoms, 3×3×3 k-mesh, bands at 10 k-points): 16 s on 4 vCPUs (AMD EPYC).", "Our DFT code, HSE06 single point with band energies, 2 runs (12 atoms, 3×3×3 k-mesh): 2.9 min (bands at 1 k-point) and 3.9 min (bands at 4 k-points) on 16 vCPUs (AMD EPYC).", "Our DFT code, r²SCAN single point with band energies (12 atoms, 36 k-points, bands at 4 k-points): 23 s on 4 vCPUs (AMD EPYC).", "Our DFT code, r²SCAN DFPT Γ-point phonons, permittivity and Born charges with their ground state (12 atoms, 32 k-points, further k-points of its own for the field's response): 67 s on 16 vCPUs (AMD EPYC).", "Our DFT code, r²SCAN DFPT Γ-point phonons with their ground state (12 atoms, 5×5×5 k-mesh): 1.8 min on 16 vCPUs (AMD EPYC).", "pydefect, finite-size charge corrections, 9 runs: 2 to 3 s each on 4 vCPUs, summing to 19 s.", "Its runs, timed or not, include those on the perfect crystal, and the semilocal search for the defect's structures."]}}